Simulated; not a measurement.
{"formula": "ScIrO4", "space_group": "P2_1/c", "property": "phonon spectrum", "method": {"name": "harmonic phonons by finite displacements in r²SCAN", "program": "The DFT code for the forces and phonopy 4.13 for the interpolation, with our own scripts for the force constants and sums", "known_error": "In our tests of r²SCAN on magnetic insulators, mostly with a U, the highest optical frequency at Γ, without any longitudinal shift, was typically 1% from the measured one and at worst 35% (17 crystals), and the entropy, which lacks the spins' part, up to 22% too low (4)."}, "notes": ["The force constants are from frozen waves at 12 distinct wavevectors, on a superlattice that is at least 14 Å across.", "The k-mesh stands for a supercell 41 Å across, and not the 48 or more that we aim at in a metal, to keep within our limits on one calculation's memory and time.", "The sums over the modes are given whether or not the crystal survives to each temperature, and leave out anharmonicity, thermal expansion and the spins' part.", "An instability between the calculated wavevectors could be missed, as could a weak one to a uniform strain.", "The Debye temperature is that of a Debye spectrum with the same mean frequency, and can lie far from the usual one, which rests on the sound waves.", "The dispersion's lines are in the reciprocal axes of the conventional cell, and run from Γ up to the wave that doubles the primitive cell. A point with * is interpolated, which is least sure for the lowest branches, and can make a real mode imaginary. Without the LO–TO splitting, its longitudinal modes may be too low at ζ = 0, and any interpolated point is less sure.", "Wavevectors q are in the reciprocal axes of the conventional cell.", "The values leave out spin–orbit coupling.", "The remaining notes are on the crystal's structure and ground state.", "The ground state's two gaps alone don't show whether spin–orbit coupling has inverted the bands.", "With spin–orbit coupling a gap in r²SCAN is usually too narrow, unless the bands are inverted, so it needn't be nearer the real one than the gap without.", "The magnetic orders were compared without spin–orbit coupling, which is strong on Ir, and can change which is lowest.", "r²SCAN can choose the wrong magnetic order, or give one to a crystal that really has none."], "caution": "Some of these results are doubtful; see the notes after them.", "structure": {"cell": {"a": 7.371, "b": 5.149, "c": 7.178, "beta": 100.23}, "sites": [["Sc", "4e", 0.1594, 0.241, 0.3578], ["Ir", "4e", 0.333, 0.7429, 0.1952], ["O", "4e", 0.0955, 0.5668, 0.1904], ["O", "4e", 0.2017, 0.0574, 0.1034], ["O", "4e", 0.3247, 0.5992, 0.9416], ["O", "4e", 0.4339, 0.0917, 0.8088]], "relaxed_in": "r²SCAN", "starting_structure": "a calculated one from the Alexandria database"}, "values": {"has_imaginary_modes": false, "highest_frequency_cm-1": 709, "optical_frequencies_at_gamma_cm-1": [86, 97, 115, 126, 140, 155, 159, 160, 165, 177, 191, 192, 195, 213, 215, 219, 238, 247, 248, 251, 263, 277, 291, 296, 306, 317, 323, 329, 333, 342, 352, 353, 355, 363, 379, 401, 407, 420, 421, 432, 436, 438, 449, 452, 453, 470, 485, 489, 497, 522, 529, 550, 551, 553, 577, 581, 582, 623, 626, 630, 630, 635, 650, 655, 670, 685, 697, 706, 706], "frequencies_at_zone_boundary_cm-1": {"q = (1/2, 0, 0)": [50, 53, 71, 106, 108, 118, 126, 132, 155, 156, 159, 170, 185, 190, 196, 200, 212, 215, 223, 236, 242, 248, 253, 275, 286, 287, 296, 306, 306, 319, 321, 325, 344, 345, 354, 360, 377, 390, 399, 400, 416, 418, 428, 433, 440, 455, 458, 459, 470, 492, 503, 505, 506, 521, 540, 551, 564, 585, 585, 595, 611, 618, 622, 635, 651, 654, 655, 681, 685, 698, 702, 709], "q = (0, 0, 1/2)": [56, 56, 76, 76, 128, 128, 137, 137, 155, 155, 172, 172, 184, 184, 195, 195, 200, 200, 230, 230, 249, 249, 266, 266, 284, 284, 308, 308, 320, 320, 326, 326, 337, 337, 348, 348, 363, 363, 396, 396, 424, 424, 442, 442, 449, 449, 458, 458, 483, 483, 499, 499, 510, 510, 536, 536, 562, 562, 590, 590, 614, 614, 633, 633, 666, 666, 679, 679, 689, 689, 700, 700], "q = (1/2, 0, 1/2)": [83, 83, 91, 91, 119, 119, 139, 139, 154, 154, 171, 171, 184, 184, 193, 193, 210, 210, 234, 234, 257, 257, 270, 270, 279, 279, 301, 301, 315, 315, 318, 318, 339, 339, 355, 355, 371, 371, 391, 391, 420, 420, 444, 444, 446, 446, 459, 459, 485, 485, 500, 500, 515, 515, 536, 536, 546, 546, 586, 586, 623, 623, 638, 638, 659, 659, 675, 675, 692, 692, 707, 707], "q = (0, 1/2, 0)": [87, 87, 106, 106, 123, 123, 135, 135, 141, 141, 160, 160, 169, 169, 194, 194, 205, 205, 233, 233, 238, 238, 249, 249, 287, 287, 299, 299, 306, 306, 332, 332, 347, 347, 374, 374, 376, 376, 390, 390, 427, 427, 439, 439, 452, 452, 467, 467, 480, 480, 505, 505, 526, 526, 558, 558, 576, 576, 580, 580, 599, 599, 617, 617, 645, 645, 669, 669, 696, 696, 702, 702], "q = (1/2, 1/2, 0)": [96, 96, 111, 111, 130, 130, 136, 136, 144, 144, 158, 158, 174, 174, 198, 198, 203, 203, 224, 224, 241, 241, 253, 253, 278, 278, 289, 289, 326, 326, 335, 335, 352, 352, 366, 366, 376, 376, 388, 388, 422, 422, 433, 433, 450, 450, 466, 466, 480, 480, 505, 505, 517, 517, 553, 553, 574, 574, 590, 590, 612, 612, 623, 623, 634, 634, 672, 672, 693, 693, 705, 705], "q = (1/2, 1/2, 1/2)": [109, 109, 113, 113, 131, 131, 132, 132, 150, 150, 151, 151, 181, 181, 198, 198, 219, 219, 228, 228, 246, 246, 253, 253, 293, 293, 296, 296, 310, 310, 316, 316, 351, 351, 362, 362, 371, 371, 377, 377, 430, 430, 433, 433, 459, 459, 462, 462, 488, 488, 493, 493, 526, 526, 532, 532, 576, 576, 581, 581, 605, 605, 613, 613, 664, 664, 679, 679, 694, 694, 701, 701], "q = (0, 1/2, 1/2)": [111, 111, 112, 112, 128, 128, 130, 130, 146, 146, 147, 147, 173, 173, 185, 185, 228, 228, 232, 232, 245, 245, 246, 246, 296, 296, 304, 304, 316, 316, 321, 321, 331, 331, 362, 362, 374, 374, 383, 383, 435, 435, 438, 438, 458, 458, 462, 462, 491, 491, 494, 494, 531, 531, 533, 533, 574, 574, 579, 579, 609, 609, 614, 614, 659, 659, 667, 667, 697, 697, 703, 703]}, "dispersion_cm-1": {"(ζ, 0, 0)": {"ζ = 0": [0, 0, 0, 86, 97, 115, 126, 140, 155, 159, 160, 165, 177, 191, 192, 195, 213, 215, 219, 238, 247, 248, 251, 263, 277, 291, 296, 306, 317, 323, 329, 333, 342, 352, 353, 355, 363, 379, 401, 407, 420, 421, 432, 436, 438, 449, 452, 453, 470, 485, 489, 497, 522, 529, 550, 551, 553, 577, 581, 582, 623, 626, 630, 630, 635, 650, 655, 670, 685, 697, 706, 706], "ζ = 1/4*": [31, 33, 69, 88, 100, 117, 118, 141, 147, 160, 166, 168, 179, 192, 197, 202, 211, 213, 220, 237, 242, 249, 251, 268, 282, 289, 301, 302, 310, 323, 325, 329, 343, 348, 353, 359, 369, 384, 401, 405, 418, 419, 428, 435, 438, 454, 454, 456, 470, 490, 493, 501, 517, 525, 544, 553, 561, 579, 581, 587, 615, 625, 629, 631, 644, 649, 653, 679, 683, 698, 704, 709], "ζ = 1/2": [50, 53, 71, 106, 108, 118, 126, 132, 155, 156, 159, 170, 185, 190, 196, 200, 212, 215, 223, 236, 242, 248, 253, 275, 286, 287, 296, 306, 306, 319, 321, 325, 344, 345, 354, 360, 377, 390, 399, 400, 416, 418, 428, 433, 440, 455, 458, 459, 470, 492, 503, 505, 506, 521, 540, 551, 564, 585, 585, 595, 611, 618, 622, 635, 651, 654, 655, 681, 685, 698, 702, 709]}, "(0, ζ, 0)": {"ζ = 0": [0, 0, 0, 86, 97, 115, 126, 140, 155, 159, 160, 165, 177, 191, 192, 195, 213, 215, 219, 238, 247, 248, 251, 263, 277, 291, 296, 306, 317, 323, 329, 333, 342, 352, 353, 355, 363, 379, 401, 407, 420, 421, 432, 436, 438, 449, 452, 453, 470, 485, 489, 497, 522, 529, 550, 551, 553, 577, 581, 582, 623, 626, 630, 630, 635, 650, 655, 670, 685, 697, 706, 706], "ζ = 1/4": [45, 53, 94, 101, 103, 127, 131, 138, 151, 156, 160, 171, 175, 177, 183, 189, 192, 210, 228, 233, 239, 251, 259, 268, 274, 284, 291, 301, 313, 319, 337, 339, 348, 351, 351, 365, 366, 386, 397, 398, 415, 427, 437, 444, 448, 453, 455, 458, 480, 485, 489, 514, 514, 529, 554, 559, 563, 569, 577, 590, 609, 613, 624, 628, 643, 643, 662, 669, 687, 700, 704, 706], "ζ = 1/2": [87, 87, 106, 106, 123, 123, 135, 135, 141, 141, 160, 160, 169, 169, 194, 194, 205, 205, 233, 233, 238, 238, 249, 249, 287, 287, 299, 299, 306, 306, 332, 332, 347, 347, 374, 374, 376, 376, 390, 390, 427, 427, 439, 439, 452, 452, 467, 467, 480, 480, 505, 505, 526, 526, 558, 558, 576, 576, 580, 580, 599, 599, 617, 617, 645, 645, 669, 669, 696, 696, 702, 702]}, "(0, 0, ζ)": {"ζ = 0": [0, 0, 0, 86, 97, 115, 126, 140, 155, 159, 160, 165, 177, 191, 192, 195, 213, 215, 219, 238, 247, 248, 251, 263, 277, 291, 296, 306, 317, 323, 329, 333, 342, 352, 353, 355, 363, 379, 401, 407, 420, 421, 432, 436, 438, 449, 452, 453, 470, 485, 489, 497, 522, 529, 550, 551, 553, 577, 581, 582, 623, 626, 630, 630, 635, 650, 655, 670, 685, 697, 706, 706], "ζ = 1/4*": [31, 36, 78, 80, 100, 118, 129, 140, 154, 159, 165, 169, 178, 192, 194, 198, 206, 212, 218, 239, 242, 249, 256, 267, 276, 293, 298, 309, 317, 323, 331, 333, 336, 343, 347, 356, 359, 373, 398, 403, 422, 425, 433, 440, 444, 451, 454, 455, 470, 486, 493, 494, 521, 528, 536, 546, 555, 566, 585, 592, 615, 622, 628, 634, 649, 661, 665, 672, 684, 699, 704, 705], "ζ = 1/2": [56, 56, 76, 76, 128, 128, 137, 137, 155, 155, 172, 172, 184, 184, 195, 195, 200, 200, 230, 230, 249, 249, 266, 266, 284, 284, 308, 308, 320, 320, 326, 326, 337, 337, 348, 348, 363, 363, 396, 396, 424, 424, 442, 442, 449, 449, 458, 458, 483, 483, 499, 499, 510, 510, 536, 536, 562, 562, 590, 590, 614, 614, 633, 633, 666, 666, 679, 679, 689, 689, 700, 700]}}, "density_of_states": {"bin_width_cm-1": 40, "percent_of_modes": [0, 2, 5, 8, 8, 6, 6, 7, 8, 6, 5, 7, 6, 5, 5, 6, 5, 6]}, "mean_frequency_cm-1": 380, "mean_frequency_by_element_cm-1": {"Sc": 255, "Ir": 198, "O": 457}, "debye_temperature_of_the_mean_frequency_K": 729, "widest_gap_cm-1": 8, "branch_groups": [{"branches": 40, "range_cm-1": [0, 407], "kinetic_energy_percent": {"O": 44, "Sc": 28, "Ir": 28}}, {"branches": 32, "range_cm-1": [415, 709], "kinetic_energy_percent": {"O": 94}}], "zero_point_energy_meV_per_atom": 70.7, "vibrational_free_energy_meV_per_atom": {"50 K": 71, "100 K": 69, "200 K": 62, "298 K": 48, "600 K": -31, "1000 K": -191}, "vibrational_entropy_J_per_K_mol_atoms": {"50 K": 0.8, "100 K": 3.6, "200 K": 10.7, "298 K": 17.3, "600 K": 32.0, "1000 K": 44.1}, "isochoric_heat_capacity_J_per_K_mol_atoms": {"50 K": 2.1, "100 K": 6.5, "200 K": 14.2, "298 K": 18.6, "600 K": 23.0, "1000 K": 24.2}, "isochoric_specific_heat_at_298_K_J_per_g_K": 0.37, "mean_on_site_force_constant_N_per_m": {"Sc": 201, "Ir": 632, "O": 221}, "rms_displacement_along_one_axis_at_298_K_Å": {"Sc": 0.071, "Ir": 0.051, "O": 0.076}, "rms_displacement_along_one_axis_at_0_K_Å": {"Sc": 0.042, "Ir": 0.025, "O": 0.053}, "rms_displacement_by_axis_at_298_K_Å": {"Sc": {"a": 0.073, "b": 0.069, "c": 0.071}, "Ir": {"a": 0.054, "b": 0.051, "c": 0.049}, "O": {"a": 0.078, "b": 0.073, "c": 0.076}}}, "ground_state": {"method": "r²SCAN", "program": "dft", "energy_above_hull_meV_per_atom": 29, "magnetic_order": "antiferromagnetic"}, "notes_on_the_results": {"notes": ["With so small a gap the electrons are smeared by 0.15 eV, as a metal's are, which can put some of them across it.", "The band gap in r²SCAN is too small for Born charges, so the LO–TO splitting is left out near Γ, and the top of each band of modes may be too low. So may the highest frequency, and any gap between the bands may be too wide or not be real.", "The zone's boundary is listed only where a wave doubles the cell. The softest mode there has 69% of its kinetic energy on Ir, 19% on O and 11% on Sc, and moves the atoms mostly along b.", "The forces are those of its calculated antiferromagnetic order at 0 K.", "The remaining notes are on the crystal's structure and ground state.", "Without a U, the gap in r²SCAN of a compound with moments on an open d shell can be several times too narrow.", "By the formula's charges, its Ir has four 5d electrons, and in an octahedron spin–orbit coupling usually leaves such an ion with no moment (J = 0). So the real crystal may well have no moments on Ir, and no order of them. In our tests K₂OsBr₆ and Ba₂YIrO₆ kept their moments even with the coupling, though both are really non-magnetic (Warzanowski et al., doi:10.1103/PhysRevB.108.125120, 2023; and Hammerath et al., arXiv:1707.06027, 2017)."]}, "run_times": {"this_property": ["r²SCAN single point, 235 runs (spin-polarised): from 32 s (24 atoms, 192 k-points) to 14 min (96 atoms, 48 k-points) on 16 vCPUs, summing to 14 h.", "phonopy, phonon spectrum and thermal properties from given force constants (24 atoms): 2 s on 4 vCPUs (AMD EPYC).", "phonopy, phonon density of states from given force constants (24 atoms): 2 s on 4 vCPUs (AMD EPYC).", "phonopy, phonon dispersion from given force constants (24 atoms): 1 s on 4 vCPUs (AMD EPYC).", "Together these used 220 vCPU-hours."]}}